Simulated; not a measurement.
{"formula": "SrBeUN3", "space_group": "P2_1/m", "property": "effective masses", "method": {"name": "r²SCAN without spin–orbit coupling or phonons, as the bare bands' conductivity masses, averaged over each edge's carriers at 300 K", "program": "The DFT code and BoltzTraP2 26.3.1"}, "notes": ["A carrier's mass is the harmonic mean over directions.", "The distance to the next band is the least at one k-point, among the states within 0.1 eV of the edge.", "The masses are averaged over magnetic domains.", "The moments are held in their order, which a real crystal may have lost at 300 K. Another order, even of nearly the same energy, can halve or double a heavy mass.", "Values are capped at 50 mₑ. A heavier mass is only rough, and the interpolation's noise can make it far too light.", "In reality an actinide's 5f bands are much changed by spin–orbit coupling and by correlation, which are left out, so the figures for any edge that is made of them are only a rough guide.", "The remaining notes are on the crystal's structure and ground state.", "A partly filled 5f shell has several states in r²SCAN, and a calculation can end in one that is up to 0.1 eV per atom above the lowest, with another gap and another ranking of the magnetic orders. In our tests against measurement, r²SCAN bound U₂N₃ too strongly, by 0.12 to 0.15 eV per atom, though it had UN's formation energy right.", "The ground state's moments on uranium are the spins alone, without the orbital moments that spin–orbit coupling brings. The real moments on uranium, and their order, may be quite different, or they may vanish.", "r²SCAN puts the filled 5f levels of uranium too high and the empty ones too low, so the real gap may be much wider than r²SCAN's.", "With spin–orbit coupling a gap in r²SCAN is usually too narrow, so it needn't be nearer the real one than the gap without.", "r²SCAN can choose the wrong magnetic order, or give one to a crystal that really has none."], "caution": "Some of these results are doubtful; see the notes after them.", "values": {"electron_mass_mₑ": 5.2, "electron_masses_by_direction_mₑ": {"at 4° from [101]": 3.3, "along b": 5.4, "at 6° from [10−1]": 11}, "electron_density_of_states_mass_mₑ": 4.4, "effective_density_of_conduction_states_at_300_K_per_cm3": 2.4e+20, "distance_to_the_next_conduction_band_of_its_spin_eV": 0.01, "hole_mass_mₑ": 47, "hole_masses_by_direction_mₑ": {"at 5° from [10−1]": 28, "at 3° from [101]": "over 50", "along b": "over 50"}, "hole_density_of_states_mass_mₑ": 19, "effective_density_of_valence_states_at_300_K_per_cm3": 2.1e+21, "distance_to_the_next_valence_band_of_its_spin_eV": 0.03}, "structure": {"cell": {"a": 7.117, "b": 3.43, "c": 7.331, "beta": 103.44}, "sites": [["Sr", "2e", 0.2315, 0.25, 0.1871], ["Be", "2e", 0.5986, 0.25, 0.0681], ["U", "2e", 0.1756, 0.25, 0.6696], ["N", "2e", 0.4766, 0.25, 0.8437], ["N", "2e", 0.8432, 0.25, 0.1344], ["N", "2e", 0.8543, 0.25, 0.5458]], "relaxed_in": "r²SCAN", "starting_structure": "a calculated one from the Alexandria database"}, "ground_state": {"method": "r²SCAN", "program": "dft", "energy_above_hull_meV_per_atom": 35, "magnetic_order": "antiferromagnetic"}, "notes_on_the_results": {"notes": ["Holes: 28.0 mₑ at 5° from [10−1], 51 at 3° from [101] and 110 along b, with a harmonic mean of 46.8. Their density-of-states mass, with all bands and valleys, is 19.4 mₑ. At the edge's own wavevector, the next band of its spin lies 0.19 eV lower. Among the states within 0.1 eV of the edge, that vertical distance falls to about 0.03 eV.", "The gap of these bands, 1.01 eV, is well under HSE06's, 2.69, so their edges may be other states than the real ones, or have other shapes.", "The magnetic cell is twice as large as the crystal's primitive cell. That folds the bands, so the next band can be the same one, brought from another wavevector."], "on_the_method": {"known_error": "We have no test on magnets or on bands as narrow as its electrons' and holes', whose masses depend strongly on the functional, and whose real carriers often hop as small polarons."}}, "run_times": {"this_property": ["r²SCAN single point with band energies, 6 runs (24 atoms, 144 k-points, spin-polarised): from 41 s (bands at 2 k-points) to 2.5 min (bands at 320 k-points) on 16 vCPUs (Intel Xeon), summing to 9.9 min.", "BoltzTraP2, band interpolation and Boltzmann transport (24 atoms, 18 bands, 539 irreducible k-points): 14 s on 4 vCPUs (AMD EPYC).", "Together these used 2.7 vCPU-hours."]}}